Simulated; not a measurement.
{"formula": "MgZnSe2", "space_group": "R3m", "property": "point defect", "of": {"defect": "Zn on Se's site", "site": ["Se", "3a", 0, 0, 0.1279]}, "method": {"name": "DD-RSH-CAM supercell at one k-point, with the atoms held where r²SCAN+rVV10 left them after a search in PBEsol, and corrected for its size", "program": "VASP 6.6.1, with our DFT code for the band gap and the permittivities, and pydefect 0.10.1 for the correction"}, "notes": ["Charges from +2 to −4 were calculated, in a supercell of 48 atoms whose images lie 10.8 Å apart. There, at one mean-value k-point, away from Γ, VASP relaxed 24 defect structures with PBEsol, and then, with r²SCAN+rVV10, the best at each charge that the defect held. A relaxation stops, often at its first step in the second functional, once it is predicted to gain under 4 meV more in the first or 8 meV in the second, and that gain is counted. One that runs out of steps may have up to 50 meV left. The size correction (after Kumagai and Oba) uses a static permittivity of 7.7 to 8.2 by axis. Of two sites it is on the one that is lowest at a charge of −4, by 1.90 eV in PBEsol. Its other charges were started only there, and on another site its levels may differ.", "Only the nearest neighbours are listed, so longer bonds may be left out.", "The remaining notes are on the crystal's structure and ground state.", "The gap in r²SCAN+rVV10 is typically 20 to 30% too narrow, by our tests."], "caution": "The crystal's structure or ground state is in some doubt; see the notes after the results.", "values": {"host_band_gap_eV": 3.58, "stable_charges": [2, 1, 0, -1], "transition_levels": [{"charges": "+2/+1", "above_valence_band_eV": 2.09, "below_conduction_band_eV": 1.48}, {"charges": "+1/0", "above_valence_band_eV": 2.47, "below_conduction_band_eV": 1.11}, {"charges": "0/-1", "above_valence_band_eV": 3.13, "below_conduction_band_eV": 0.44}]}, "structure": {"cell": {"a": 4.084, "c": 20.106}, "sites": [["Mg", "3a", 0, 0, 0], ["Zn", "3a", 0, 0, 0.5001], ["Se", "3a", 0, 0, 0.1279], ["Se", "3a", 0, 0, 0.6216]], "relaxed_in": "r²SCAN+rVV10", "starting_structure": "a calculated one from the Alexandria database"}, "ground_state": {"method": "r²SCAN+rVV10", "program": "our DFT code", "energy_above_hull_meV_per_atom": 32, "magnetic_order": "none"}, "notes_on_the_results": {"notes": ["VASP then ran DD-RSH-CAM on five of the defect's structures and on the perfect cell, with the atoms held. Those are the states that were stable in r²SCAN or might become so, and the hybrid hasn't tested any other charge. The valence-band top is the perfect cell's highest level, moved by r²SCAN's step from its k-point to the true top, and the gap of 3.6 eV is DD-RSH-CAM's by our DFT code. DD-RSH-CAM's share of exact exchange falls from 100% at short range to 19% at long range, which is the inverse of the crystal's electronic permittivity, and is half way between at 0.4 Å.", "As the Fermi level rises through the gap, the defect's charge goes from +2 to +1, then 0, then −1. (+2/+1) lies 2.09 eV above the valence-band top and 1.48 eV below the conduction-band bottom. (+1/0) lies 2.47 eV above the valence-band top and 1.11 eV below the conduction-band bottom. (0/−1) lies 3.13 eV above the valence-band top and 0.44 eV below the conduction-band bottom.", "Counting from the valence-band top, the study from r²SCAN+rVV10's energies, in HSE06's gap of 2.8 eV, has (+2/+1) at 1.34 eV; (+1/0) at 1.75 eV; (0/−1) at 2.42 eV. That puts (+2/+1) 1.43 eV, (+1/0) 1.02 eV and (0/−1) 0.35 eV below HSE06's conduction-band bottom.", "At a charge of −1, with one unpaired electron and 67% of the atoms' spin on three Zn, it has 3 Zn at 2.38 to 2.42 Å and 1 Mg at 2.67 Å, where Se had 3 Zn at 2.48 Å and 1 Mg at 2.57 Å, and lies 0.4 Å off the site, and one Zn atom has moved 0.7 Å off its site. At a charge of 0, it has 3 Zn at 2.39 to 2.74 Å and 1 Mg at 2.80 Å, where Se had 3 Zn at 2.48 Å and 1 Mg at 2.57 Å, and lies 0.5 Å off the site, and one Zn atom has moved 0.7 Å off its site. At a charge of +1, with one unpaired electron and 68% of the atoms' spin on three Zn, it has 3 Zn at 2.52 to 2.99 Å and 1 Mg at 3.00 Å, where Se had 3 Zn at 2.48 Å and 1 Mg at 2.57 Å, and lies 0.4 Å off the site. At a charge of +2, it has 3 Zn at 2.75 to 2.83 Å and 3 Se at 3.10 Å, where Se had 3 Zn at 2.48 Å and 1 Mg at 2.57 Å (of which 1 Mg is now 3.82 Å away), and lies 1.1 Å off the site.", "The remaining notes are on the crystal's structure and ground state.", "Another structure of this formula, one from Alexandria in space group Pna2_1, lies 8 meV per atom below the crystal."], "on_the_method": {"known_error": "This sort of defect wasn't checked systematically, but donors' levels deeper than 0.1 eV were 0.4 eV from measured ones on average, and anion vacancies' 0.2 eV."}}, "run_times": {"this_property": ["Our DFT code, r²SCAN DFPT permittivity and Born charges with their ground state (4 atoms, 196 k-points, further k-points of its own for the field's response): 39 s on 4 vCPUs (AMD EPYC).", "Our DFT code, RPA@r²SCAN dielectric matrix at one q-point with its ground state (4 atoms, 4 k-points, 869 empty bands, 150 eV screening cutoff): 8 s on 4 vCPUs (AMD EPYC).", "Our DFT code, DD-RSH-CAM single point (4 atoms, 108 k-points): 13 s on 16 vCPUs (AMD EPYC).", "Our DFT code, r²SCAN single point, 2 runs (4 atoms): 5 s (108 k-points) and 8 s (500 k-points) on 4 vCPUs (AMD EPYC).", "Our DFT code, r²SCAN single point with band energies, 2 runs (4 atoms, 108 k-points): 4 s (bands at 3 k-points) and 6 s (bands at 68 k-points) on 4 vCPUs (AMD EPYC).", "Our DFT code, HSE06 single point (4 atoms, 108 k-points): 12 s on 16 vCPUs (AMD EPYC).", "Our DFT code, r²SCAN single point with band energies (4 atoms, 196 k-points, bands at 4 k-points): 4 s on 4 vCPUs (AMD EPYC).", "Our DFT code, r²SCAN DFPT Γ-point phonons, permittivity and Born charges with their ground state (4 atoms, 196 k-points, further k-points of its own for the field's response): 30 s on 4 vCPUs (AMD EPYC).", "pydefect, finite-size charge corrections, 31 runs: 2 to 3 s each on 4 vCPUs (AMD EPYC), summing to 69 s.", "Its runs, timed or not, include those on the perfect crystal, and the semilocal search for the defect's structures."]}}